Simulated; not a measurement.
{"formula": "Ba(NO2)2·H2O", "space_group": "P6_5", "property": "Bader charges", "method": {"name": "r²SCAN, with Bader's analysis of the density", "program": "our DFT code", "known_error": "In our tests on over 100 crystals, our DFT code's and VASP's mean charges of an element differed by 0.01 e in the median, and by about 0.3 e at most, in perchlorates, where our DFT code's match a calculation with all the electrons."}, "notes": ["Sites are numbered by element in the order of the structure's list, and are given only where an element's atoms differ by 0.05 e or more.", "A Bader charge is not an oxidation state: in a salt it's usually smaller, and in an alloy it also counts how the atoms share the space.", "Our own script averages the atoms' charges, and gives any maximum of the density on a bond between two like atoms of a non-metal or metalloid to those atoms.", "The remaining notes are on the crystal's structure and ground state.", "The gap in r²SCAN is typically 20 to 30% too narrow, by our tests."], "structure": {"cell": {"a": 7.069, "c": 17.697}, "sites": [["Ba", "6a", 0.147, 0.5682, 0], ["N", "6a", 0.0319, 0.2431, 0.3538], ["N", "6a", 0.1141, 0.5644, 0.1744], ["H", "6a", 0.0275, 0.1705, 0.1194], ["H", "6a", 0.0438, 0.1418, 0.8955], ["O", "6a", 0.0087, 0.6122, 0.2196], ["O", "6a", 0.075, 0.8467, 0.4182], ["O", "6a", 0.1028, 0.4357, 0.3749], ["O", "6a", 0.103, 0.2396, 0.5542], ["O", "6a", 0.2935, 0.5929, 0.1993]], "relaxed_in": "r²SCAN", "starting_structure": "a measured one from the Crystallography Open Database"}, "values": {"mean_charges_e": {"Ba": 1.71, "N": 0.48, "H": 0.62, "O": -0.78}, "charges_of_unlike_sites_e": {"O1": -0.64, "O2": -1.25, "O3": -0.66, "O4": -0.66, "O5": -0.68}, "mean_basin_volumes_Å3": {"Ba": 24.1, "N": 11.0, "H": 2.0, "O": 15.5}}, "ground_state": {"method": "r²SCAN", "program": "our DFT code", "energy_above_hull_meV_per_atom": 103, "magnetic_order": "none"}, "run_times": {"this_property": ["Our DFT code, r²SCAN single point with Bader charges (60 atoms, 81 k-points): 30 s on 16 vCPUs (AMD EPYC)."]}}